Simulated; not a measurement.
{"step": "cyclo[C(CH3)CH2CH2CHCH]* → MeCpH* + H*", "abbreviations": {"MeCpH": "1-methylcyclopentadiene, C6H8"}, "face": "Pt(111)", "about": "Part of a network of reactions for the thermal atomic layer deposition of Pt on itself. The slab was cut from the crystal at rev-vdW-DF2's lattice (a = 3.954 Å), and is 6.8 Å thick, with its lowest 50% of atoms held. In rev-vdW-DF2's tests of this slab with Cl, CO and an adatom, a finer k-mesh than the energies' moved an energy of adsorption by up to 0.02 eV (1.5%), a wider cell (where the site was the same) by 0.03 eV (1.7%), and more held layers by 0.04 eV (2.7%), where the percentages are of those energies' mean size.", "method": "Plane-wave PAW DFT in our DFT code. rev-vdW-DF2 made the structures and vibrations, from starts that learned potentials proposed, and r²SCAN+rVV10, optB88-vdW and RPBE are single points on those structures. optB88-vdW is close kin to rev-vdW-DF2, so their agreement shows little, and RPBE has no dispersion, so it binds large fragments too weakly. A star marks what is adsorbed. Each fragment is alone in its cell on a clean face, where a film that grows is crowded and rough. Energies are electronic, with no zero-point energy unless they say so. The slab is Pt76, with its lowest 38 atoms held, in a cell of 1.29 nm² by 25 Å, with a dipole correction. Its k-mesh is 2×2 shifted for structures and 3×3 shifted for energies, which are extrapolated from a Gaussian smearing of 0.2 eV. Each energy had a search for lower electronic states. rev-vdW-DF2's also tested for a magnet, and the other methods have spin only where it found one. Wavenumbers are with the slab held still, so by the reduced mass the stretch of a bond to one of its atoms is too low, by up to about half where that atom is much the lighter. Reactants and products are each at their lowest found, and apart, from runs that aren't among those timed here. Atoms count as bonded within 1.22 times the sum of their covalent radii plus 0.1 Å, and hollows of different stacking aren't told apart.", "search": "The learned potential PET-MAD began 18 scans and 40 guesses with the bonds half made, and refined the lowest, which it also tried at 24 other places. Another learned potential climbed from 32 copies of the lowest tops. DFT tried 3 of the lowest paths, and a lower one may exist. Moves between sites and conformers are taken to be faster than the step. One calculator jumped between all these structures, which is the likely cause of any warning on its trajectory's energy.", "known_errors": ["Against 15 barriers of small molecules on Ru, Rh, Ir and NiAl, derived from measurements (three are those of functionals that match molecular beams, one of them RPBE), the mean absolute error was 0.41 eV (46% of the mean size) in rev-vdW-DF2, 0.50 (55%) in r²SCAN+rVV10, 0.35 (39%) in optB88-vdW and 0.16 (18%) in RPBE. On average rev-vdW-DF2 put the 7 from the gas 0.56 eV (77%) too low, the 5 splittings on the surface 0.29 eV (31%) too low and the 3 recombinations 0.28 eV (22%) too high. In rev-vdW-DF2, 29 differences between them of over 0.2 eV (0.87 on average) were 58% off, and 86% had the right sign. So rev-vdW-DF2 missed our pass mark (0.2 eV and 25%, with differences under 50% off and 85% right in sign). RPBE met it. Trends between faces are barely tested. No measured case had a halogen, a precursor or a large ligand, or was on Mo or a silicide.", "A random 162 steps were searched again on PET-MAD alone, about three times as hard and from another seed. In rev-vdW-DF2 its top was over 0.1 eV lower (about 14% of a typical barrier) in 24, and that much higher in 11. Only 10 of the lower ones were converged saddles that lead to the products, and those were at most 0.5 eV lower.", "As a test of the program alone, VASP made r²SCAN+rVV10 single points on the same structures for 1099 steps of smaller fragments without spin. Its barriers differed from our DFT code's by a mean 0.004 eV (0.6% of their mean size), and by at most 0.03."], "outcome": "The top is a saddle that was converged on DFT's forces, with a negative curvature along its mode. DFT relaxations from its two sides gave the structures before and after it. Those could stop at 0.05 eV/Å, so either may be a shelf and no true minimum.", "top_above_the_reactants_eV": {"rev-vdW-DF2": 0.69, "r²SCAN+rVV10": 0.66, "optB88-vdW": 0.81, "RPBE": 0.86, "range": "0.20 eV, 26% of their mean size (0.15 eV without RPBE)"}, "reaction_energy_eV": {"rev-vdW-DF2": -0.27, "r²SCAN+rVV10": -0.41, "optB88-vdW": -0.14, "RPBE": -0.08, "range": "0.33 eV, 147% of their mean size (0.27 eV without RPBE)", "signs": "agree"}, "rates": {"about": "By transition-state theory, at kT/h over the highest in free energy of the top and the two sides, with no tunnelling, diffusion or count of equivalent paths. Where two fragments meet, a constant is per site, and is to be multiplied by both coverages. The adsorbate's atoms vibrate harmonically on a rigid slab, with imaginary modes and those under 50 cm⁻¹ raised to that, which understates the entropy of what is loosely bound.", "°C": [200, 300, 400], "forward": {"rev-vdW-DF2_zero_point_change_to_the_top_eV": -0.17, "rev-vdW-DF2_prefactor_over_the_top_at_300_°C_per_s": "4.0e+12", "log10_rate_constant_per_s": {"rev-vdW-DF2": [7.0, 8.1, 8.8], "r²SCAN+rVV10": [7.3, 8.3, 9.0], "optB88-vdW": [5.8, 7.0, 7.9], "RPBE": [5.2, 6.5, 7.5], "range": [2.1, 1.8, 1.5], "range_without_RPBE": [1.5, 1.3, 1.1]}}, "backward": {"rev-vdW-DF2_zero_point_change_to_the_top_eV": -0.02, "rev-vdW-DF2_prefactor_over_the_top_at_300_°C_per_s": "6.6e+12", "log10_rate_constant_per_s": {"rev-vdW-DF2": [2.8, 4.6, 5.8], "r²SCAN+rVV10": [1.6, 3.6, 5.0], "optB88-vdW": [2.9, 4.7, 5.9], "RPBE": [2.9, 4.7, 5.9], "range": [1.3, 1.1, 0.9], "range_without_RPBE": [1.3, 1.1, 0.9]}}}, "in_rev-vdW-DF2": {"apart": {"cyclo[C(CH3)CH2CH2CHCH]*": "C to 1 Pt (×3)", "MeCpH*": "C to 1 Pt (×4)", "H*": "H to 3 Pt"}, "along_the_path": {"before": {"eV_against_the_top_on_the_structures_mesh": -0.68, "parting_C10–H12_Å": 1.1, "bonded": "C to 1 Pt (×3)"}, "top": {"eV_against_the_top_on_the_structures_mesh": 0.0, "parting_C10–H12_Å": 1.39, "bonded": "C to 1 Pt (×4); H to 2 Pt"}, "after": {"eV_against_the_top_on_the_structures_mesh": -0.78, "parting_C10–H12_Å": 3.29, "bonded": "C to 1 Pt (×4); H to 3 Pt"}}, "at_the_top": {"bonds_to_the_slab_Å": {"C5–Pt(s)": [2.13], "C6–Pt(s)": [2.12], "C8–Pt(s)": [2.14], "C10–Pt(s)": [2.4], "H12–Pt(s)": [1.92, 1.94]}, "own_bonds_Å": {"C1–C5": 1.51, "C5–C6": 1.52, "C6–C8": 1.49, "C8–C10": 1.47, "C10–H12": 1.39, "C5–C13": 1.53, "C10–C13": 1.52}, "bader_charge_e": 0.21, "bader_charges_e": {"C1": 0.02, "C5": -0.02, "C6": -0.05, "C8": -0.06, "C10": -0.07, "C13": 0.04}, "work_function_eV": {"clean": 5.95, "with_it": 4.8}, "d_band_centre_of_the_bonded_atoms_when_clean_eV": -2.18, "largest_move_of_a_slab_atom_Å": 0.21, "wavenumbers_cm-1": "784i 100 120 149 229 261 277 327 346 425 503 584 619 678 760 793 858 865 893 913 939 950 968 1007 1039 1096 1120 1143 1202 1215 1255 1282 1311 1349 1405 1408 1418 2872 2881 2933 2962 2996 3003 3056 3067", "structure_Å": "C1 0.00 0.00 2.90; H2 0.01 -1.01 2.45; H3 1.02 0.40 2.87; H4 -0.29 -0.11 3.97; C5 -0.99 0.92 2.21; C6 -2.41 0.40 2.09; H7 -2.67 -0.47 2.71; C8 -3.29 1.59 2.16; H9 -4.33 1.49 2.48; C10 -2.50 2.79 2.45; H11 -2.99 3.62 2.97; H12 -2.11 3.51 1.33; C13 -1.13 2.29 2.89; H14 -0.30 2.98 2.69; H15 -1.18 2.12 3.98; Pt(s) -0.49 1.25 0.16; Pt(s) -2.76 -0.37 0.15; Pt(s) -3.21 2.42 0.18; Pt(s) -0.86 4.16 0.00"}}, "run_times": ["a search for a fragment's poses with the learned potential PET-MAD (91 atoms): 610 s on 16 vCPUs (AMD EPYC).", "a search for a step's saddles with the learned potential PET-MAD (91 atoms): 529 s on 16 vCPUs (AMD EPYC).", "rev-vdW-DF2 search for a saddle and its ends in our DFT code, with the learned potential PET-MAD choosing the steps (91 atoms): 1,381 s on 16 vCPUs (AMD EPYC).", "rev-vdW-DF2 relaxation of a slab in our DFT code (76 atoms): 85 s on 16 vCPUs (Intel Xeon).", "rev-vdW-DF2 single point on a slab in our DFT code, with a search for lower electronic states, 3 runs (76 to 91 atoms): 26 to 1,033 s each on 16 vCPUs (AMD EPYC).", "r²SCAN+rVV10 single point on a slab in our DFT code, with a search for lower electronic states, 2 runs (76 to 91 atoms): 201 to 454 s each on 16 vCPUs (AMD EPYC).", "optB88-vdW single point on a slab in our DFT code, with a search for lower electronic states, 2 runs (76 to 91 atoms): 96 to 106 s each on 16 vCPUs (AMD EPYC).", "RPBE single point on a slab in our DFT code, with a search for lower electronic states, 2 runs (76 to 91 atoms): 88 to 99 s each on 16 vCPUs (AMD EPYC, Intel Xeon).", "searches for saddles and their ends with a learned potential, and not DFT (91 atoms): 20 s on one shared H100.", "rev-vdW-DF2 force constants of an adsorbate by finite differences in our DFT code, 3 runs (91 atoms): 910 to 2,344 s each on 16 vCPUs (AMD EPYC, Intel Xeon)."]}